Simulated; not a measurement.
{"formula": "BaPdS2", "space_group": "Cmcm", "property": "self-trapping of a carrier as a small polaron", "of": {"carrier": "electron"}, "method": {"name": "r²SCAN+rVV10 supercell at one k-point, searched from several distortions in PBEsol, with the carrier's self-interaction avoided by taking its energy from an orbital of the distorted, neutral cell and its forces from a run with a twentieth of it, and corrected for the cell's size", "program": "VASP 6.6.1, with our DFT code for the permittivities, and pydefect 0.10.1 for the correction", "known_error": "In 34 cases in oxides and halides, of which only three were free holes, it agreed with measurement on whether a carrier traps itself."}, "caution": "Some of these results are doubtful; see the notes after them.", "structure": {"cell": {"a": 6.782, "b": 10.663, "c": 5.6}, "sites": [["Ba", "4c", 0, 0.3496, 0.25], ["Pd", "4a", 0, 0, 0], ["S", "8g", 0.2374, 0.0965, 0.25]], "relaxed_in": "r²SCAN+rVV10", "starting_structure": "a calculated one from the Materials Project"}, "values": {"trapping_energy_eV": null}, "ground_state": {"method": "r²SCAN+rVV10", "program": "our DFT code", "energy_above_hull_meV_per_atom": 15, "magnetic_order": "none"}, "notes_on_the_results": {"notes": ["The supercell has 48 atoms, and its images lie 10.7 Å apart. In that cell, at one mean-value k-point, away from Γ, VASP relaxed two starting distortions with PBEsol. In r²SCAN+rVV10, at that k-point, the undistorted cell's lowest empty orbital is 54% on Pd, 37% on S and 10% on Ba, counting only what lies within spheres about the atoms, which would miss much of it if it is s-like. The electron's level is the energy of the lowest empty orbital of the distorted, neutral cell.", "Self-trapping energy: not settled, since from one starting structure its level reached the other band edge, which a semilocal gap puts too near, and the method can't follow it there.", "No starting structure that finished left the electron localised.", "The remaining notes are on the crystal's structure and ground state.", "In r²SCAN+rVV10, a gap as narrow as this crystal's is often half the real one, or less."]}, "run_times": {"this_property": ["Our DFT code, r²SCAN single point, 2 runs (8 atoms): 9 s (48 k-points) and 11 s (192 k-points) on 4 vCPUs (AMD EPYC).", "Our DFT code, r²SCAN single point with band energies, 2 runs (8 atoms, 120 k-points): 11 s (bands at 4 k-points) and 20 s (bands at 108 k-points) on 4 vCPUs (AMD EPYC).", "Our DFT code, r²SCAN DFPT permittivity and Born charges with their ground state (8 atoms, 48 k-points): 3.3 min on 4 vCPUs (AMD EPYC).", "Our DFT code, r²SCAN DFPT Γ-point phonons with their ground state (8 atoms, 48 k-points): 5.0 min on 16 vCPUs (AMD EPYC)."]}}